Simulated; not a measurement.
{"formula": "TiGeSi", "space_group": "Fdd2", "property": "Bader charges", "method": {"name": "r²SCAN, with Bader's analysis of the density", "program": "our DFT code", "known_error": "In our tests on over 100 crystals, our DFT code's and VASP's mean charges of an element differed by 0.01 e in the median, and by about 0.3 e at most, in perchlorates, where our DFT code's match a calculation with all the electrons."}, "notes": ["A Bader charge is not an oxidation state: in a salt it's usually smaller, and in an alloy it also counts how the atoms share the space.", "Our own script averages the atoms' charges, and gives any maximum of the density on a bond between two like atoms of a non-metal or metalloid to those atoms.", "Electrons between the atoms, as in an electride, count as an atom's unless the density has a maximum there."], "structure": {"cell": {"a": 4.905, "b": 8.64, "c": 8.43}, "sites": [["Ti", "8a", 0, 0, 0], ["Ge", "8a", 0, 0, 0.337], ["Si", "8a", 0, 0, 0.6669]], "relaxed_in": "r²SCAN", "starting_structure": "a calculated one from the Alexandria database"}, "values": {"mean_charges_e": {"Ti": 1.27, "Ge": -0.67, "Si": -0.59}, "mean_basin_volumes_Å3": {"Ti": 10.2, "Ge": 17.5, "Si": 17.0}}, "ground_state": {"method": "r²SCAN", "program": "our DFT code", "energy_above_hull_meV_per_atom": 97, "magnetic_order": "none"}, "notes_on_the_results": {"notes": ["The remaining notes are on the crystal's structure and ground state.", "Another structure of this formula, one from Alexandria in space group Cmcm, lies 42 meV per atom below the crystal."]}, "run_times": {"this_property": ["Our DFT code, r²SCAN single point with Bader charges (6 atoms, 10×10×10 k-mesh): 29 s on 4 vCPUs (AMD EPYC)."]}}